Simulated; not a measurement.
{"film": "amorphous In–Ga–Zn oxide (In:Ga:Zn = 4:1:1)", "defect": "one added H", "method": "Plane-wave PAW DFT in VASP 6.6.1, with the potentials In_d, Ga_d_GW, Zn, O and H, at 450 eV, in a periodic amorphous cell of about 72 metal atoms, made self-consistent at the one k-point (¼, ¼, ¼). Each run begins with a rough one in PBEsol, which in a charged cell gives a BRMIX warning, as it starts from neutral atoms. Every run is a single point at a structure that r²SCAN relaxed in our DFT code, in a cell that a learned potential had quenched. A defect's structure is a minimum from a search about one site. It needn't be the lowest there, nor its charge the stable one. The cell has one defect for about 100 O, and a uniform background cancels any charge. Its O are matched to the perfect film's by the least movement, which also names any vacant site, and a distance from the defect is from the nearest of that site and its H. The O K edge is the absorption of X-rays by one O's 1s electron, in the dipole approximation, as the mean of three polarisations. The cell is made self-consistent, without spin, with a whole 1s electron or half of one taken from that O and from the cell, in the meta-GGA r²SCAN or LAK. With that density held, the empty levels are found at four special k-points. A line's energy is its level, plus the cost in total energy of the whole hole in the same functional, plus one constant for each method, which puts crystalline ZnO's highest peak at 537.6 eV, the median of seven published spectra, which span 1.1 eV. Lines are Gaussians, 1 eV wide at half height, and there are no vibrations or excitations of a second electron. Everything is for 528 to 548 eV. The edge is where the cross-section first reaches 0.25 Mb, the mean energy is weighted by it, and a peak is a maximum that stands out by 3% of the highest. An initial-state shift is the depth of r²SCAN's 1s level with no hole, less the mean in the perfect cell. For that, the levels of the half of the atoms that lie furthest from the defect are aligned with the perfect cell's. The O is the hydroxyl's, or at a vacancy the one within 4 Å whose level the vacancy changes most, up or down. It's compared with the O at the same site of the perfect film. A film's spectrum would be the mean over all its O. The initial-state shifts aren't corrected for the charged defect's periodic images or background. In, Ga and Zn count as bonded to O within 2.65, 2.35 and 2.5 Å, and to H within 2.45, 2.2 and 2.25, and H to O within 1.3.", "film's_making": "The film is modelled by 7 cubic, periodic and stoichiometric cells of 174 atoms, with no surface and no hydrogen of their own. A learned potential cooled each from a melt, at 10 K/ps from 1,900 to 700 K, at no pressure. 1 more of this film's cells was dropped for beginning to crystallise. r²SCAN relaxed the cells to zero pressure, though a cube keeps a shear stress of about 1 GPa, and aged them: it put a vacancy (neutral, and +2) or a proton at each O, or a hydride beside each metal atom, relaxed, undid that and relaxed again, and kept any form that was over 0.04 eV lower with no O–O or metal–metal bond. A wider search can still find lower ones. A sputtered or ALD film isn't made so, and its structure may differ.", "known_errors": "At three sites in r²SCAN with a whole hole, a 3×3×3 mesh in place of the four k-points changed the cross-section by 1% on average, and moved the edge and peaks by at most 0.1 eV, though a faint peak can come or go. No larger cell was tried, and no second code has repeated a spectrum.", "lab_check": "Six measured peaks of crystalline β-Ga₂O₃, In₂O₃ and Mg(OH)₂ were compared with our nearest ones. On the scale that we had fixed beforehand, from the highest peaks of ZnO and MgO, r²SCAN's with a whole hole were 1.0 eV off on average, or 30% of the peaks' spacing, which misses our bar of 15%. That matched different peaks of MgO, so after seeing the spectra we set the scale here on ZnO alone. On it the miss is 0.5 eV (15%) with a whole hole in either functional, which is no fresh test. Half a hole does as well on the oxides, but gives no separate first peak in the hydroxide. The heights weren't checked, and we found no measured spectrum of a film like these or of a defect.", "series": "O K edges: added H atoms in amorphous In–Ga–Zn oxide (In:Ga:Zn = 4:1:1)", "cell": {"name": "cell 5, site 103, from a later search", "atoms_with_no_defect": "In48 Ga12 Zn12 O102", "side_Å": 13.17, "film's_density_g/cm³": 6.37}, "charge": "+1", "hydrogen_is": "a hydroxyl", "atoms_within_4_Å_of_the_defect_or_described_below,_by_their_numbers_in_this_cell,_xyz_in_Å": "H 174: 0.00 0.00 0.00; O 107: -0.14 0.30 0.92; O 92: 0.94 -0.06 -1.73; Zn 65: 1.67 1.58 -0.98; In 6: 1.72 -0.24 1.94; In 8: -2.13 0.17 1.55; O 83: 1.39 -2.09 1.06; O 137: 2.33 1.47 0.87; O 155: 0.45 3.07 -0.46; O 102: -3.01 -0.99 -0.17; In 47: -0.57 0.26 -3.19; O 121: -1.99 1.51 -2.25; Zn 69: -1.53 2.93 -0.69; In 29: 1.70 -1.97 -2.19; O 103: -1.08 -1.74 -2.74; O 105: -2.89 1.79 0.44; O 146: -1.77 -1.65 2.49; In 26: -0.37 -3.05 1.75; O 141: -1.46 -3.56 0.09; O 131: 0.74 -0.26 3.83; In 22: -2.54 -2.63 -1.51; In 39: 1.55 3.33 1.48; In 45: -3.66 0.58 -1.42", "O": "atom 107", "is": "a hydroxyl's O", "neighbours_(and_how_many_O_each_metal_has)": "In at 2.09 Å (6 O), In at 2.19 Å (5 O); H at 0.976 Å", "from_the_defect_Å": 0.98, "in_the_perfect_film": "Zn at 1.98 Å (4 O), In at 2.05 Å (6 O), In at 2.13 Å (5 O)", "moved_from_there_Å": 0.54, "initial-state_shift_in_r²SCAN_eV": -0.04, "of_which_the_change_from_the_perfect_film_eV": 0.78, "absorption_in_the_perfect_film": {"cross-section_in_Mb_at_every_0.5_eV_from_528_eV": {"r²SCAN, whole hole": "0.00 0.00 0.00 0.01 0.03 0.06 0.14 0.30 0.52 0.76 0.87 0.75 0.70 0.69 0.65 0.61 0.60 0.66 0.74 0.79 0.81 0.79 0.72 0.59 0.45 0.40 0.42 0.44 0.44 0.43 0.36 0.30 0.30 0.33 0.33 0.33 0.35 0.35 0.35 0.37 0.40", "r²SCAN, half a hole": "0.00 0.00 0.01 0.03 0.06 0.11 0.21 0.33 0.52 0.75 0.84 0.80 0.77 0.73 0.71 0.70 0.71 0.75 0.79 0.90 0.97 1.01 0.96 0.76 0.58 0.53 0.55 0.56 0.57 0.51 0.41 0.37 0.39 0.39 0.38 0.39 0.39 0.38 0.41 0.41 0.42", "LAK, whole hole": "0.00 0.00 0.00 0.01 0.03 0.07 0.16 0.33 0.55 0.77 0.84 0.73 0.70 0.68 0.62 0.58 0.59 0.64 0.71 0.75 0.77 0.74 0.68 0.56 0.44 0.38 0.41 0.44 0.44 0.42 0.34 0.29 0.30 0.32 0.33 0.33 0.34 0.35 0.35 0.38 0.40"}, "peaks_in_eV_(and_Mb)": {"r²SCAN, whole hole": "532.9 (0.87), 537.9 (0.81), 541.5 (0.44)", "r²SCAN, half a hole": "532.9 (0.85), 538.6 (1.02), 541.9 (0.57)", "LAK, whole hole": "532.9 (0.85), 537.9 (0.77), 541.7 (0.44)"}, "edge_eV": {"r²SCAN, whole hole": 531.37, "r²SCAN, half a hole": 531.19, "LAK, whole hole": 531.3}, "mean_energy_eV": {"r²SCAN, whole hole": 538.37, "r²SCAN, half a hole": 538.49, "LAK, whole hole": 538.34}}, "absorption_with_the_defect": {"cross-section_in_Mb_at_every_0.5_eV_from_528_eV": {"r²SCAN, whole hole": "0.00 0.00 0.00 0.00 0.00 0.00 0.00 0.02 0.04 0.09 0.18 0.34 0.53 0.70 0.78 1.02 1.16 0.96 0.90 0.91 0.93 1.06 1.07 0.94 0.81 0.68 0.56 0.52 0.49 0.44 0.42 0.40 0.38 0.36 0.34 0.33 0.31 0.31 0.32 0.34 0.37", "r²SCAN, half a hole": "0.00 0.00 0.00 0.00 0.00 0.00 0.02 0.03 0.06 0.11 0.20 0.29 0.41 0.50 0.55 0.61 0.73 0.83 0.83 0.78 0.79 0.96 1.24 1.43 1.34 1.10 0.90 0.78 0.70 0.62 0.59 0.55 0.49 0.45 0.43 0.40 0.38 0.36 0.37 0.40 0.41", "LAK, whole hole": "0.00 0.00 0.00 0.00 0.00 0.00 0.00 0.02 0.04 0.08 0.17 0.33 0.52 0.72 0.86 1.05 1.14 0.92 0.86 0.92 0.90 0.97 1.00 0.90 0.81 0.69 0.56 0.51 0.49 0.44 0.42 0.40 0.38 0.36 0.34 0.32 0.31 0.31 0.32 0.33 0.36"}, "peaks_in_eV_(and_Mb)": {"r²SCAN, whole hole": "535.9 (1.17), 538.7 (1.10)", "r²SCAN, half a hole": "536.7 (0.84), 539.6 (1.43)", "LAK, whole hole": "535.8 (1.15), 538.8 (1.01)"}, "edge_eV": {"r²SCAN, whole hole": 533.23, "r²SCAN, half a hole": 533.29, "LAK, whole hole": 533.27}, "mean_energy_eV": {"r²SCAN, whole hole": 539.21, "r²SCAN, half a hole": 539.93, "LAK, whole hole": 539.21}}, "change_from_the_perfect_film_eV": {"edge": {"r²SCAN, whole hole": 1.86, "r²SCAN, half a hole": 2.1, "LAK, whole hole": 1.97}, "mean energy": {"r²SCAN, whole hole": 0.84, "r²SCAN, half a hole": 1.43, "LAK, whole hole": 0.86}}, "run_times": ["r²SCAN ground state, with core levels and field gradients, in VASP, 2 runs (174 to 175 atoms): 583 to 815 s each on 16 vCPUs (AMD EPYC).", "r²SCAN single point with a core hole, and its absorption at that density, in VASP, 2 runs (174 to 175 atoms): 1,692 to 2,216 s each on 16 vCPUs (AMD EPYC, Intel Xeon).", "r²SCAN single point with half a core hole, and its absorption at that density, in VASP, 2 runs (174 to 175 atoms): 2,346 to 4,488 s each on 16 vCPUs (AMD EPYC).", "LAK single point with a core hole, and its absorption at that density, in VASP, 2 runs (174 to 175 atoms): 2,543 to 3,355 s each on 16 vCPUs (AMD EPYC).", "LAK ground state, with core levels and field gradients, in VASP, 2 runs (174 to 175 atoms): 681 to 1,000 s each on 16 vCPUs (AMD EPYC, Intel Xeon)."]}